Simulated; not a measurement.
{"material": "amorphous SiO₂/largely crystalline HfO₂ with an oxide layer of 75% Ac and 25% Lu", "family": "dipole layers between amorphous silica and largely crystalline hafnia", "design": {"dopant": "Ac", "codopant": "Lu", "share": 25}, "added_cations_1e14_per_cm2": {"Ac": 5.44, "Lu": 1.81}, "method": "Learned potentials made this structure. NEP89 quenched the two films, and PET-MAD relaxed them, and then, with every mass set to 25 u, melted the middle of the stack at 5000 K, held it at 3200 K for 4.5 ps, cooled it to 1400 K in 9 ps and then to 100 K, and relaxed it. r²SCAN at 500 eV (PAW, Γ point, dipole correction) then relaxed it for up to 12 steps, towards 0.12 eV/Å. Atoms tagged 0 stayed where the potentials put them, and those tagged 2 moved as one body. The undoped stacks' and crystalline oxides' values were calculated beforehand in the DFT code, with the same PAW files. A threshold shift is the vacuum step of a blank, which is the same stack with a layer of HfO₂, less this stack's.", "check_against_measurements": "This method missed its check: for six elements, differences between mean shifts were 0.32 V off, where 0.25 was allowed and predicting no change gives 0.44. That supports a large change's direction, and not its size. The other quantities are unchecked. No measured shift was compared for Ac. No measured shift was compared for Lu.", "limits": "There is no silicon channel, gate metal or fixed charge, and the layer was put at the interface by hand. The potentials have no explicit long-range electrostatics. PET-MAD's energies favour large dipoles more than r²SCAN's do, so it probably exaggerates differences between layers. The slab's free faces can set its gap. The melt's height is fixed by an assumed volume for each oxide, which the added thickness mostly repeats.", "note": "This is one small glass. Its step scatters from glass to glass by 0.6 to 1.2 V, depending on the layer, so only the mean of many is a prediction. A state's shares are as the DFT code divides it among the atoms, and another division would give other shares.", "zero_of_the_shifts": "The blank only adds HfO₂ to HfO₂, which should shift nothing, yet its vacuum step lies 0.26 ± 0.05 V from that of the stack with no layer, for an unknown cause. So the zero of these shifts is unsure by about that much, and those from the blank were mostly more negative than the measured ones.", "threshold_shift_of_all_cells_V": {"mean": -0.499, "standard_error": 0.071, "cells": 128, "mean_from_the_stack_with_no_layer": -0.234}, "r2SCAN": {"vacuum_step_hafnia_less_silica_eV": -2.112, "slab_gap_eV": 3.448, "highest_filled_state_shares": {"Si": 0.02, "O": 0.88, "Hf": 0.01, "Ac": 0.06, "Lu": 0.02}, "lowest_empty_state_shares": {"Si": 0.0, "O": 0.39, "Hf": 0.61, "Ac": 0.0, "Lu": 0.0}, "threshold_shift_V": 0.317, "largest_force_left_eV_per_angstrom": 0.076, "dopants": {"Ac": {"effective_coordination_number": 5.96, "oxygen_bond_angstrom": 2.553, "share_of_its_oxygens_on_Si": 0.61, "share_of_its_oxygens_on_Hf": 0.45}, "Lu": {"effective_coordination_number": 4.69, "oxygen_bond_angstrom": 2.179, "share_of_its_oxygens_on_Si": 0.7, "share_of_its_oxygens_on_Hf": 0.4}}, "Si_O_Si_bridges": 37, "oxygens_on_one_Si": 22, "O_O_bonds": 0}, "structure_from_the_learned_potentials": {"cell_angstrom": [10.5, 10.5, 29.0], "elements": "Si O O Si O O Si O O O O O O O O O O O Si Si O Si O O O O Si Si O O Si O O Si Si O Si O Si Si O O O O Si Si O O O O O O O Si Si O O O Si Si Si O O Si O O O Si O O O Si O O O O Hf O O O O Hf O O O O Hf O O O O O O Hf O Hf O O Hf O O O O Hf Hf Hf Hf Hf O Hf Hf Hf Hf O Hf Hf Hf O Hf O O O O Hf O Hf O O O O O O O O O O Hf O O Hf O Hf O O O O Ac Ac O O Lu O Ac Ac Lu O O O O O Ac O Ac O", "tags": "00100110100011011001000010011011101100100111100001101101110010010111010111121121111211222212122221221222112121112122112211122111221212221122211211111111111111111111", "positions_angstrom": [[9.808, 4.388, 5.8], [6.827, 3.411, 7.594], [10.045, 3.228, 16.751], [0.954, 9.727, 6.247], [6.502, 7.398, 5.251], [4.807, 6.664, 9.7], [2.898, 4.422, 8.84], [2.878, 5.903, 8.156], [8.592, 7.613, 9.559], [0.759, 0.532, 5.262], [5.803, 4.938, 5.803], [9.678, 7.114, 7.255], [6.542, 6.796, 11.677], [6.571, 0.113, 12.714], [9.866, 4.404, 7.415], [3.155, 8.438, 8.966], [0.575, 1.133, 11.301], [4.779, 7.23, 7.089], [6.358, 0.833, 6.235], [9.703, 1.573, 10.554], [8.28, 4.0, 5.406], [10.03, 7.358, 5.692], [0.396, 3.266, 5.307], [7.738, 0.859, 7.134], [6.018, 2.042, 9.66], [0.888, 8.255, 5.566], [6.811, 3.658, 5.997], [2.765, 5.256, 11.871], [4.859, 9.557, 10.808], [4.859, 0.7, 6.952], [0.02, 4.172, 8.867], [4.4, 5.382, 12.058], [5.997, 8.147, 16.888], [3.263, 0.778, 7.386], [5.845, 3.403, 8.899], [2.782, 4.514, 10.437], [3.914, 7.117, 8.432], [10.159, 9.804, 7.269], [9.281, 8.005, 13.552], [6.037, 6.415, 6.447], [4.265, 3.652, 8.413], [1.615, 10.303, 13.545], [7.739, 8.54, 13.698], [1.522, 3.683, 8.467], [5.496, 5.852, 10.912], [0.844, 1.93, 6.112], [7.196, 6.24, 7.605], [6.655, 10.052, 5.254], [10.175, 5.834, 5.126], [10.265, 3.609, 14.136], [10.405, 5.415, 9.881], [2.39, 1.992, 6.675], [2.207, 9.699, 10.972], [1.834, 0.401, 12.061], [7.415, 8.677, 5.649], [2.048, 6.683, 11.981], [9.779, 3.032, 9.821], [3.336, 0.58, 9.025], [9.21, 0.554, 7.781], [8.287, 7.394, 8.024], [1.367, 4.068, 14.364], [6.299, 2.237, 5.391], [8.869, 8.301, 5.004], [3.513, 9.716, 9.95], [10.222, 1.77, 7.312], [7.887, 3.43, 15.37], [8.644, 1.804, 11.753], [5.104, 6.825, 16.537], [7.6, 8.695, 7.291], [9.244, 0.488, 9.415], [2.43, 9.941, 6.915], [9.37, 2.799, 15.343], [5.013, 5.957, 18.037], [2.075, 2.887, 15.257], [6.158, 5.381, 20.335], [6.259, 9.026, 23.984], [6.04, 3.873, 14.894], [1.43, 8.37, 18.508], [2.761, 9.029, 23.986], [7.826, 10.321, 18.22], [9.81, 5.417, 20.343], [2.748, 9.865, 18.088], [7.986, 4.993, 18.434], [4.505, 6.624, 21.982], [1.292, 3.23, 19.002], [6.52, 7.868, 19.723], [4.504, 2.626, 23.558], [9.757, 6.587, 23.943], [1.007, 9.348, 22.173], [2.757, 3.774, 23.996], [4.115, 8.562, 19.065], [6.255, 1.333, 23.929], [2.747, 6.031, 20.092], [2.758, 10.463, 22.453], [1.0, 1.378, 21.973], [6.259, 10.464, 22.456], [4.503, 1.373, 21.973], [5.319, 3.56, 16.814], [9.758, 10.468, 22.459], [9.759, 9.031, 23.991], [0.72, 5.671, 18.109], [4.508, 9.346, 22.167], [8.008, 1.377, 21.977], [4.509, 7.88, 23.563], [0.832, 1.475, 19.798], [8.046, 1.034, 19.857], [1.005, 2.626, 23.563], [6.051, 4.106, 18.528], [6.252, 3.774, 23.986], [0.848, 6.85, 19.678], [8.024, 6.497, 19.852], [9.947, 4.114, 18.508], [8.01, 7.88, 23.564], [9.412, 7.706, 19.106], [6.256, 5.214, 22.462], [2.756, 5.215, 22.469], [4.605, 6.826, 19.895], [6.692, 3.894, 12.945], [1.008, 7.882, 23.568], [9.755, 1.335, 23.934], [6.596, 2.42, 19.442], [4.207, 3.385, 19.245], [4.633, 0.426, 18.171], [9.757, 5.217, 22.47], [8.011, 6.626, 21.981], [5.938, 8.704, 12.473], [9.803, 0.089, 20.356], [6.186, 0.088, 20.344], [8.008, 4.1, 22.176], [8.011, 9.349, 22.171], [0.982, 0.458, 18.094], [2.758, 6.587, 23.939], [4.863, 2.33, 14.368], [2.753, 1.332, 23.924], [1.006, 4.101, 22.181], [6.26, 6.584, 23.934], [6.009, 9.377, 18.468], [9.417, 2.479, 19.572], [4.503, 4.097, 22.171], [8.006, 2.628, 23.563], [9.755, 3.777, 23.995], [4.64, 1.568, 19.846], [2.757, 0.563, 20.116], [1.003, 6.628, 21.985], [2.07, 4.19, 12.889], [10.08, 8.221, 14.968], [9.865, 9.29, 17.241], [0.23, 7.718, 10.54], [5.708, 5.835, 15.415], [2.766, 10.006, 16.13], [8.601, 0.234, 13.264], [9.303, 1.209, 15.026], [2.303, 7.88, 14.427], [8.608, 4.602, 11.893], [3.076, 1.134, 14.653], [6.214, 4.564, 10.118], [4.444, 8.525, 13.597], [9.539, 6.606, 12.769], [9.839, 9.128, 12.441], [1.613, 5.43, 15.164], [2.735, 4.476, 17.3], [3.086, 1.378, 12.344], [5.39, 1.999, 11.905], [3.531, 7.068, 16.329]]}, "structure_after_r2SCAN": {"cell_angstrom": [10.5, 10.5, 29.0], "elements": "Si O O Si O O Si O O O O O O O O O O O Si Si O Si O O O O Si Si O O Si O O Si Si O Si O Si Si O O O O Si Si O O O O O O O Si Si O O O Si Si Si O O Si O O O Si O O O Si O O O O Hf O O O O Hf O O O O Hf O O O O O O Hf O Hf O O Hf O O O O Hf Hf Hf Hf Hf O Hf Hf Hf Hf O Hf Hf Hf O Hf O O O O Hf O Hf O O O O O O O O O O Hf O O Hf O Hf O O O O Ac Ac O O Lu O Ac Ac Lu O O O O O Ac O Ac O", "tags": "00100110100011011001000010011011101100100111100001101101110010010111010111121121111211222212122221221222112121112122112211122111221212221122211211111111111111111111", "positions_angstrom": [[9.808, 4.388, 5.8], [6.827, 3.411, 7.594], [9.989, 3.378, 16.545], [0.954, 9.727, 6.247], [6.502, 7.398, 5.251], [4.776, 6.641, 9.713], [2.897, 4.411, 8.803], [2.878, 5.903, 8.156], [8.57, 7.575, 9.561], [0.759, 0.532, 5.262], [5.803, 4.938, 5.803], [9.678, 7.114, 7.255], [6.536, 6.736, 11.63], [6.62, 0.074, 12.716], [9.866, 4.404, 7.415], [3.149, 8.44, 8.953], [0.644, 1.255, 11.087], [4.779, 7.23, 7.089], [6.358, 0.833, 6.235], [9.69, 1.62, 10.488], [8.28, 4.0, 5.406], [10.03, 7.358, 5.692], [0.396, 3.266, 5.307], [7.738, 0.859, 7.134], [6.014, 1.966, 9.54], [0.888, 8.255, 5.566], [6.811, 3.658, 5.997], [2.734, 5.254, 11.792], [4.891, 9.564, 10.738], [4.859, 0.7, 6.952], [0.05, 4.179, 8.841], [4.369, 5.318, 12.059], [5.869, 8.391, 16.528], [3.263, 0.778, 7.386], [5.83, 3.367, 8.872], [2.786, 4.485, 10.387], [3.914, 7.117, 8.432], [10.159, 9.804, 7.269], [9.318, 8.027, 13.349], [6.037, 6.415, 6.447], [4.265, 3.652, 8.413], [1.483, 10.508, 13.412], [7.768, 8.458, 13.542], [1.531, 3.658, 8.422], [5.462, 5.795, 10.907], [0.844, 1.93, 6.112], [7.196, 6.24, 7.605], [6.655, 10.052, 5.254], [10.175, 5.834, 5.126], [10.118, 3.619, 13.961], [10.489, 5.432, 9.83], [2.39, 1.992, 6.675], [2.217, 9.723, 10.944], [1.824, 0.509, 11.924], [7.415, 8.677, 5.649], [2.11, 6.727, 11.849], [9.722, 3.071, 9.748], [3.324, 0.586, 9.015], [9.21, 0.554, 7.781], [8.287, 7.394, 8.024], [1.2, 4.142, 14.193], [6.299, 2.237, 5.391], [8.869, 8.301, 5.004], [3.527, 9.724, 9.926], [10.222, 1.77, 7.312], [7.759, 3.352, 15.291], [8.669, 1.801, 11.714], [5.106, 6.985, 16.183], [7.6, 8.695, 7.291], [9.214, 0.496, 9.401], [2.43, 9.941, 6.915], [9.278, 2.833, 15.204], [5.025, 6.208, 17.735], [1.971, 3.005, 15.091], [6.106, 5.632, 20.025], [6.193, 9.303, 23.647], [6.012, 3.99, 14.667], [1.376, 8.626, 18.225], [2.695, 9.306, 23.649], [7.741, 10.556, 17.882], [9.732, 5.666, 20.04], [2.684, 10.109, 17.83], [7.933, 5.251, 18.111], [4.44, 6.9, 21.644], [1.218, 3.511, 18.774], [6.461, 8.121, 19.353], [4.438, 2.902, 23.221], [9.692, 6.864, 23.606], [0.942, 9.625, 21.835], [2.692, 4.051, 23.658], [4.058, 8.804, 18.754], [6.189, 1.609, 23.591], [2.687, 6.277, 19.78], [2.692, 10.74, 22.115], [0.934, 1.654, 21.636], [6.194, 10.74, 22.118], [4.438, 1.65, 21.635], [5.174, 3.806, 16.568], [9.693, 10.744, 22.121], [9.693, 9.308, 23.653], [0.628, 5.919, 17.796], [4.443, 9.623, 21.83], [7.942, 1.653, 21.639], [4.444, 8.156, 23.225], [0.761, 1.74, 19.478], [7.979, 1.251, 19.507], [0.939, 2.902, 23.226], [6.007, 4.347, 18.22], [6.187, 4.051, 23.648], [0.774, 7.096, 19.335], [7.964, 6.763, 19.506], [9.878, 4.362, 18.227], [7.945, 8.156, 23.226], [9.36, 7.959, 18.814], [6.19, 5.491, 22.124], [2.69, 5.492, 22.131], [4.543, 7.064, 19.542], [6.725, 3.932, 12.8], [0.942, 8.158, 23.23], [9.69, 1.612, 23.596], [6.545, 2.637, 19.087], [4.18, 3.65, 19.004], [4.561, 0.687, 17.839], [9.692, 5.494, 22.132], [7.945, 6.902, 21.643], [5.976, 8.686, 12.382], [9.739, 0.334, 20.033], [6.12, 0.328, 20.021], [7.943, 4.376, 21.838], [7.946, 9.625, 21.833], [0.965, 0.751, 17.782], [2.692, 6.863, 23.602], [4.81, 2.456, 14.213], [2.688, 1.609, 23.586], [0.941, 4.378, 21.843], [6.195, 6.861, 23.596], [5.933, 9.618, 18.089], [9.34, 2.712, 19.27], [4.437, 4.374, 21.833], [7.94, 2.905, 23.225], [9.689, 4.053, 23.658], [4.593, 1.817, 19.512], [2.7, 0.811, 19.834], [0.938, 6.905, 21.648], [1.901, 4.214, 12.722], [10.099, 8.371, 14.751], [9.838, 9.59, 16.887], [0.318, 7.786, 10.368], [5.851, 6.0, 15.153], [2.723, 10.11, 15.893], [8.644, 0.227, 13.18], [9.288, 1.215, 15.003], [2.219, 7.99, 14.17], [8.607, 4.733, 11.694], [3.023, 1.286, 14.471], [6.168, 4.511, 10.094], [4.484, 8.537, 13.489], [9.688, 6.637, 12.626], [9.834, 9.163, 12.23], [1.421, 5.536, 14.936], [2.691, 4.704, 16.997], [3.118, 1.426, 12.196], [5.5, 1.952, 11.816], [3.514, 7.039, 15.965]]}, "run_times": ["melt and quench of 2 cells with the learned potential PET-MAD, 64 runs (164 atoms): 3,224 to 7,169 s each on 4 vCPUs (AMD EPYC, Intel Xeon).", "r²SCAN relaxation, 128 runs (164 atoms): 343 to 2,541 s each on 16 vCPUs (AMD EPYC, Intel Xeon).", "HSE06 single point, 4 runs (164 atoms): 760 to 2,092 s each on 16 vCPUs (AMD EPYC, Intel Xeon)."]}